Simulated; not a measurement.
{"formula": "WFeRuIr", "space_group": "Pmmm", "property": "relaxed structure and formation energy", "method": {"name": "r²SCAN", "program": "dft", "known_error": "On magnetic metals in our tests, it missed measured formation enthalpies by 0.08 eV per atom and volumes by 2% on average. Its competing phases and elements may have used any of our builds. Put on one zero, their energies agreed within 0.13 meV per atom in nine of ten, but about one magnetic run in fifty ended in another state."}, "notes": ["A learned potential took the relaxation's first steps, and DFT finished it. No distortion of lower symmetry was looked for, except any that an order of spins or orbitals brings, so the crystal may be unstable against one.", "The values with spin–orbit coupling rest on a further run, with no atom moved and the spins started along c. All the others leave it out.", "The hull is built from a list of measured and predicted phases of these elements, in the same method. Most of those were relaxed by a learned potential and then loosely by DFT, which in a few left the potential's cell as it was.", "In our tests the cohesive energies of 22 transition metals missed by 0.4 eV per atom on average, and a compound carries its elements' errors in proportion.", "The states at the Fermi level are averaged over about 0.1 eV.", "Our list of phases has no other structure of this formula, so none was compared.", "r²SCAN puts the magnetic metals Cr, Fe and Co too low in energy beside many of their compounds, so one that has been made can seem unstable, most of all where that element is among its competing phases. In our tests, the formation energies of CoSb, Co₂P, Zr₂Co, HfCo₂, FeGe, FeSi and Cr₃Si lay about 0.1 to 0.2 eV per atom above measured ones, but those of Pt's alloys with Cr or Fe (CrPt₃, FePt, FePt₃ and Fe₃Pt) lay about as far below.", "r²SCAN can give a metal moments that are too large, or that the real one lacks, and can choose the wrong order."], "caution": "Some of these results are doubtful; see the notes after them.", "structure": {"cell": {"a": 3.647, "b": 3.848, "c": 3.943}, "sites": [["W", "1a", 0, 0, 0], ["Fe", "1g", 0, 0.5, 0.5], ["Ru", "1f", 0.5, 0.5, 0], ["Ir", "1d", 0.5, 0, 0.5]], "relaxed_in": "r²SCAN", "before_relaxation": {"source": "a calculated one from the Alexandria database", "space_group": "Pmmm", "cell": {"a": 3.768, "b": 3.801, "c": 3.867}, "sites": [["W", "1a", 0, 0, 0], ["Fe", "1g", 0, 0.5, 0.5], ["Ru", "1f", 0.5, 0.5, 0], ["Ir", "1d", 0.5, 0, 0.5]]}}, "values": {"formation_energy_eV_per_atom": -0.065, "energy_above_hull_meV_per_atom": 142, "cohesive_energy_eV_per_atom": 6.58, "band_gap_eV": 0.0, "states_at_fermi_level_per_eV_per_atom": 0.6, "unenhanced_sommerfeld_coefficient_mJ_per_K2_per_mol_of_atoms": 1.42, "density_g_per_cm3": 16.0, "volume_Å3_per_atom": 13.83, "magnetic_order": "antiferromagnetic", "kind_of_order_is_decided_in_this_method": true, "net_moment_μB_per_formula_unit": 0.0, "formation_energy_with_spin_orbit_eV_per_atom": -0.063, "band_gap_with_spin_orbit_eV": 0.0, "states_at_fermi_level_with_spin_orbit_per_eV_per_atom": 0.63, "dimensions_of_bonding": 3, "is_polar": false, "nearest_neighbours_Å": {"Fe–Ir": 2.65, "W–Ru": 2.65}, "neighbours": {"W": "4 Ru at 2.65 Å, 4 Ir at 2.69 Å and 4 Fe at 2.75 Å [cuboctahedron]", "Fe": "4 Ir at 2.65 Å, 4 Ru at 2.69 Å and 4 W at 2.75 Å [cuboctahedron]", "Ru": "4 W at 2.65 Å, 4 Fe at 2.69 Å and 4 Ir at 2.75 Å [cuboctahedron]", "Ir": "4 Fe at 2.65 Å, 4 W at 2.69 Å and 4 Ru at 2.75 Å [cuboctahedron]"}, "shortest_distances_of_other_pairs_Å": {"W–W": 3.65, "Fe–Fe": 3.65, "Ru–Ru": 3.65, "Ir–Ir": 3.65}, "lowest_mixture_of_other_formulas": [{"formula": "W2Ru3Ir3", "space_group": "Pm", "share_of_atoms": 0.476, "formation_energy_eV_per_atom": -0.305, "structure_is_from": "OQMD"}, {"formula": "Fe7Ir", "space_group": "Im-3m", "share_of_atoms": 0.286, "formation_energy_eV_per_atom": -0.096, "structure_is_by_analogy": true}, {"formula": "WRu2Ir", "space_group": "Cmcm", "share_of_atoms": 0.143, "formation_energy_eV_per_atom": -0.241, "structure_is_by_analogy": true}, {"formula": "W", "share_of_atoms": 0.095}], "energy_above_that_mixture_meV_per_atom": 142}, "notes_on_the_results": {"notes": ["The formation energy is relative to bcc W, ferromagnetic bcc Fe, hcp Ru and fcc Ir.", "Against the structure on which the magnetic orders were first compared, the lowest one's relaxation strains the crystal by up to 1.7%."]}, "run_times": {"relaxation_and_ground_state": ["The learned potential PET-OMat, first guess at the structure, which DFT may not use (4 atoms): 7 s on 4 vCPUs (Intel Xeon).", "r²SCAN single point, 16 runs: from 9 s (4 atoms, 144 k-points, spin-polarised) to 33 s (8 atoms, 432 k-points, spin-polarised, light settings) on 4 vCPUs (Intel Xeon), summing to 5.3 min.", "r²SCAN single point, 4 runs (spin-polarised): from 22 s (16 atoms, 216 k-points, light settings) to 56 s (8 atoms, 1,872 k-points) on 16 vCPUs (Intel Xeon), summing to 2.4 min.", "r²SCAN relaxation, 4 runs (spin-polarised): from 13 s (4 atoms, 686 k-points, 6 steps) to 27 s (4 atoms, 3,744 k-points, 5 steps) on 16 vCPUs (Intel Xeon), summing to 77 s.", "r²SCAN single point (4 atoms, 784 k-points, spin-polarised, light settings): 38 s on 4 vCPUs (Intel Xeon).", "r²SCAN single point with band energies (8 atoms, 1,872 k-points, bands at 317 k-points, spin-polarised): 64 s on 16 vCPUs (Intel Xeon).", "r²SCAN single point with density of states (8 atoms, 216 k-points, 1,728-point k-mesh for the density of states, spin-polarised): 16 s on 16 vCPUs (Intel Xeon).", "r²SCAN+SOC single point with density of states (8 atoms, 216 k-points, 1,728-point k-mesh for the density of states): 72 s on 16 vCPUs (Intel Xeon).", "Together these used 2.1 vCPU-hours."]}}